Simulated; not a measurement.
{"subject": "Segregation of Mo in place of Si to the coincidence interface of Si-terminated CoSi2(111) with two sheets of graphene", "series": ["Guests in place of Si at the coincidence interface of Si-terminated CoSi2(111) with two sheets of graphene, in which the guest changes", "Mo in place of Si at the interfaces of CoSi2 (fluorite), in which the other material or the faces that meet changes"], "method": "Plane-wave PAW r²SCAN+rVV10, at a cutoff of 510 eV, with no spin–orbit coupling, zero-point energy or entropy. The periodic cell has 192 sites and one guest for every 1.10 nm² of the interface, 11.3 Å from its images. Its size is fixed, and its second interface, whose atoms are held, is 13.9 Å away across the CoSi2. The learned potential PET-MAD proposed forms at the interface from 48 starts. r²SCAN+rVV10 relaxed 5 of those forms, mostly the likeliest to be lowest. The perfect crystal, in a cell of 96 sites, was searched likewise. Throughout, the perfect crystal included, the guest replaces one Si atom. It may prefer another sort of site, which isn't compared here. A guest beside a vacancy wasn't tried, and a large one may lie lower there. Nor was it tried on the sites of the C or inside that, where it may lie lower. Relaxations ran to 0.015 eV/Å, looser than the program's default, on 4 k-points with a Gaussian smearing of 0.25 eV. Each energy is a single point on 27 k-points, at a smearing of 0.15 eV, with a search for lower electronic states, extrapolated to no smearing. In those the program solves a few k-points and interpolates to the rest, which isn't its default, and the search's trials take a coarser mesh. The other cells' meshes are about as dense. The other methods are such single points on r²SCAN+rVV10's lowest structures, scaled to their own volume of CoSi2: rev-vdW-DF2 (390 eV, lengths × 1.0081) and RPBE+D4 (390 eV, lengths × 0.994). Neighbours are an element's atoms up to 1.25 times as far as its nearest. A segregation energy is a form's energy less that of the guest's lowest form in the perfect crystal, so a negative one means that the interface binds it. Whether the guest would dissolve or precipitate isn't tested.", "known_errors": "In our tests on 6 cases at interfaces, twice the area moved the lowest segregation energy by 0.04 eV on average (8% of the mean size, and at most 0.11 eV), and the change in the work of separation by 0.07 eV on average (8% of the mean size, and at most 0.18 eV). Harder searches on other potentials found a form over 0.05 eV lower, in the bulk or at the interface, in none of 20 random cases, and on the faces in 4 of 20. None of those tests had a compound wire or SiO2. ", "lab_check": "Too few measurements could be compared to pass or fail our segregation energies at interfaces. Against the only one, a loosely measured enthalpy at Al's interface with Al₂O₃, r²SCAN bound the guest too weakly, by 57% of the measured size.", "clean_interface": {"method": "r²SCAN+rVV10", "surface_cells_of_wire_and_partner": [3, 7], "angle_between_their_shortest_lattice_vectors_deg": 10.9, "wire_strain_percent": 0, "partner_principal_strains_percent": [0.1, 0.1], "wire_thickness_A": 13.9, "partner_thickness_A": 6.7, "wire_atoms_in_a_full_layer": 27, "wire_atoms_added_at_the_interface": 0, "wires_outer_layers": [{"atoms": 27, "spacing_from_the_partners_first_layer_A": 4.1}], "pairs_across_the_interface": {"Co-C": {"shortest_A": 4.15}, "Si-C": {"shortest_A": 3.4}}, "a_layer_of_the_wire": "It has 3 planes, over which its values are means. The outermost plane is 3.41 Å from the partner's first layer.", "work_of_separation_J_m2": 0.4, "work_of_parting_one_layer_within_the_wire_J_m2": 3.67, "found_by": "learned potentials' searches over translations and the number of the wire's formula units, with the lowest forms relaxed in r²SCAN+rVV10. The orientation and termination were chosen, and the interface was kept sharp."}, "in_the_perfect_crystal": [{"form": "in place of Si", "r²SCAN+rVV10": {"site_without_the_guest": {"neighbours": "4 Co at a mean 2.30 Å and 6 Si at a mean 2.65 Å", "Voronoi_volume_A3": 13.4}, "guest_to_neighbours_A": {"Co": [2.31, 2.31, 2.31, 2.31], "Si": [2.69, 2.69, 2.69, 2.69, 2.69, 2.69]}, "guest_Voronoi_volume_A3": 13.9, "largest_move_of_the_host_A": 0.04, "guest_Bader_charge_e": 0.8}}], "at_the_interface": [{"form": "in place of Si, 4.6 Å from the plane", "such_places_per_nm2": 8.2, "r²SCAN+rVV10": {"site_without_the_guest": {"neighbours": "4 Co at a mean 2.29 Å and 6 Si at a mean 2.65 Å", "Voronoi_volume_A3": 13.4}, "guest_to_neighbours_A": {"Co": [2.31, 2.32, 2.32, 2.32], "Si": [2.67, 2.67, 2.67, 2.71, 2.71, 2.71]}, "guest_Voronoi_volume_A3": 13.9, "largest_move_of_the_host_A": 0.09, "guest_Bader_charge_e": 0.81, "segregation_energy_eV": -0.25}}, {"form": "in place of Si, 3.1 Å from the plane (the tightest site)", "such_places_per_nm2": 8.2, "r²SCAN+rVV10": {"site_without_the_guest": {"neighbours": "4 Co at a mean 2.30 Å and 6 Si at a mean 2.62 Å", "Voronoi_volume_A3": 13.1}, "guest_to_neighbours_A": {"Co": [2.3, 2.3, 2.3, 2.39], "Si": [2.59, 2.59, 2.6, 2.74, 2.74, 2.75]}, "guest_Voronoi_volume_A3": 13.8, "largest_move_of_the_host_A": 0.1, "guest_Bader_charge_e": 0.78, "segregation_energy_eV": -0.2}}, {"form": "off its site, 3.8 Å from the plane, with one Si site left empty 2.1 Å away", "such_places_per_nm2": 2.73, "r²SCAN+rVV10": {"site_without_the_guest": {"neighbours": "3 Co at a mean 2.26 Å and 3 Si at a mean 2.59 Å", "Voronoi_volume_A3": 19.1}, "guest_off_that_site_A": 2.08, "guest_to_neighbours_A": {"Si": [2.43, 2.43, 2.43, 2.48, 2.48, 2.48, 2.5], "Co": [2.61, 2.61, 2.61, 2.68, 2.68, 2.69]}, "guest_Voronoi_volume_A3": 11.8, "largest_move_of_the_host_A": 0.2, "guest_Bader_charge_e": 0.37, "segregation_energy_eV": 0.05}}, {"form": "off its site, 3.8 Å from the plane, with one Si site (the roomiest) left empty 2.1 Å away", "such_places_per_nm2": 2.73, "r²SCAN+rVV10": {"site_without_the_guest": {"neighbours": "3 Co at a mean 2.26 Å and 3 Si at a mean 2.59 Å", "Voronoi_volume_A3": 19.4}, "guest_off_that_site_A": 2.08, "guest_to_neighbours_A": {"Si": [2.43, 2.43, 2.43, 2.48, 2.48, 2.48, 2.5], "Co": [2.61, 2.61, 2.61, 2.68, 2.68, 2.69]}, "guest_Voronoi_volume_A3": 11.8, "largest_move_of_the_host_A": 0.2, "guest_Bader_charge_e": 0.38, "segregation_energy_eV": 0.05}}, {"form": "off its site, 3.8 Å from the plane, with one Si site left empty 2.1 Å away", "such_places_per_nm2": 2.73, "r²SCAN+rVV10": {"site_without_the_guest": {"neighbours": "3 Co at a mean 2.27 Å and 3 Si at a mean 2.59 Å", "Voronoi_volume_A3": 19.3}, "guest_off_that_site_A": 2.08, "guest_to_neighbours_A": {"Si": [2.43, 2.43, 2.43, 2.48, 2.48, 2.48, 2.5], "Co": [2.61, 2.61, 2.61, 2.68, 2.68, 2.69]}, "guest_Voronoi_volume_A3": 11.8, "largest_move_of_the_host_A": 0.19, "guest_Bader_charge_e": 0.38, "segregation_energy_eV": 0.08}}], "lowest_form": {"segregation_energy_eV": {"r²SCAN+rVV10": -0.25, "rev-vdW-DF2": -0.23, "RPBE+D4": -0.29}, "agreement": "The methods agree on the sign. In r²SCAN+rVV10, rev-vdW-DF2 and RPBE+D4 the interface binds the guest. They span 0.06 eV, or 21% of the largest."}, "cohesion": {"method": "The cell is parted between its two materials by 13 Å of vacuum, with a dipole correction, and relaxed. The change in the work of separation is the guest's energy on the faces less that in its lowest form at the interface (Rice and Wang's measure), so a positive one strengthens it and a negative one embrittles it. This is ideal brittle parting, with no plasticity, and it matters only as far as the guest gathers there. r²SCAN+rVV10 relaxed 3 of the potential's forms on the faces. The two materials stay joined at the cell's second interface.", "lab_check": "This sort missed its lab check, of the sign of a guest's effect on adhesion. With the guest in the lowest form that counted on either face, r²SCAN (in some cases r²SCAN+rVV10) had the right sign in 12 of 13 cases where it lowers a measured adhesion, and in 6 of 11 where it raises one (3 of 11 before we found values on oxides' faces unsound, and stopped counting them). With the guest kept on the wire's face those were 9 of 13 and 9 of 11. Most of the measurements are loose, and a bare face can be far more reactive than a real one.", "with_the_guest_on_the_face_of_the_wire": {"form": "in place of Si, 2.9 Å beneath the outermost plane of the face of CoSi2", "r²SCAN+rVV10": {"site_without_the_guest": {"neighbours": "4 Co at a mean 2.29 Å and 6 Si at a mean 2.65 Å", "Voronoi_volume_A3": 13.4}, "guest_to_neighbours_A": {"Co": [2.31, 2.32, 2.32, 2.32], "Si": [2.67, 2.67, 2.67, 2.71, 2.71, 2.71]}, "guest_Voronoi_volume_A3": 13.9, "largest_move_of_the_host_A": 0.11, "guest_Bader_charge_e": 0.8, "change_in_work_function_eV": 0.01, "segregation_energy_eV": -0.24}, "change_in_work_of_separation_eV_per_guest": {"r²SCAN+rVV10": 0.02, "rev-vdW-DF2": 0.02, "RPBE+D4": 0.06}, "at_this_coverage": {"r²SCAN+rVV10": {"J_m2": 0.0, "percent_of_the_clean_work": 0.7}}, "agreement": "In RPBE+D4 it raises the work of this parting, which may not be the easiest. In r²SCAN+rVV10 and rev-vdW-DF2 the value is within 0.05 eV of zero. They span 0.04 eV, or 67% of the largest."}, "with_the_guest_on_the_face_of_the_other_material": "No form there counted, so there's no value, though that parting may be the easier one."}, "structure": {"about": "The lowest form at the interface, relaxed in r²SCAN+rVV10, in Å, from the guest outwards. The interface is normal to z.", "cell": [[5.63, 9.751, 0.0], [-11.259, 0.0, 0.0], [0.0, 0.0, 20.642]], "atoms": "Mo 0.00 0.00 0.00; Co 0.00 0.00 2.31; Co 0.00 -2.17 -0.82; Co -1.88 1.09 -0.82; Co 1.88 1.09 -0.82; Si 1.91 1.10 1.51; Si -1.91 1.10 1.51; Si 0.00 -2.20 1.51; Si -1.89 -1.09 -1.60; Si 1.89 -1.09 -1.60; Si 0.00 2.18 -1.60; Si -1.89 -1.09 2.90; Si 1.89 -1.09 2.90; Si 0.00 2.19 2.91; Si -1.88 -3.26 -0.07; Si -3.76 0.00 -0.07; Si 1.88 -3.26 -0.07; Si -1.88 3.26 -0.07; Si 3.76 0.00 -0.07; Si 1.88 3.26 -0.07; Si 0.01 -2.17 -3.13; Si -1.87 1.10 -3.13; Si 1.89 1.10 -3.13; Co -3.76 0.00 2.22; Co 1.88 3.26 2.22; Co -1.88 3.26 2.22; Co 3.76 0.00 2.22; Co -1.88 -3.26 2.22; Co 1.88 -3.26 2.22; Co -3.75 -2.17 -0.86; Co 3.76 -2.17 -0.86; Co 0.00 4.34 -0.86; Co -1.87 -1.07 -3.89; Co 1.89 -1.07 -3.89; Co 0.01 2.18 -3.89; Si -3.74 -2.16 1.44; Si 0.00 4.32 1.45; Si 3.75 -2.16 1.45; Si 0.00 -4.33 -1.59; Si -3.75 2.17 -1.59; Si 3.76 2.17 -1.59; Si 0.01 0.01 -4.67; Si 3.76 2.17 2.87; Si -3.76 2.17 2.88; Si 0.00 -4.34 2.88; Si -3.75 -2.16 -3.16; Si 3.77 -2.16 -3.16; Si 0.01 4.35 -3.16; Co 5.63 1.08 -0.85; Co 3.75 4.34 -0.85; Co 0.01 -4.33 -3.89; Co -3.75 2.18 -3.89; Co 3.76 2.18 -3.90; Si 5.63 1.08 1.46; Si 3.75 4.33 1.46; Si -5.63 -1.08 -1.59; Si -3.75 -4.33 -1.59; Si -1.86 -3.24 -4.67; Si -3.74 0.01 -4.67; Si 1.88 -3.24 -4.67; Si -1.87 3.26 -4.67; Si 3.76 0.01 -4.67; Si 1.88 3.26 -4.67; C 0.77 -0.16 6.29; C -0.57 -0.62 6.29; Si -3.76 -4.33 2.87; Si -5.63 -1.09 2.87; C 1.04 1.23 6.28; Si -5.63 -3.25 -0.07; C -1.64 0.30 6.28; Si 5.63 3.25 -0.08; Si 5.64 1.09 -3.15; Si 3.76 4.35 -3.15; Si -1.87 -1.07 -6.19; Si 1.89 -1.07 -6.19; Si 0.01 2.18 -6.19; C -0.04 2.16 6.28; C 1.84 -1.09 6.29; C -1.38 1.70 6.28; C -0.84 -2.02 6.28; Co 5.63 3.25 2.20; Co -5.63 -3.25 2.21; Co -3.74 -4.33 -3.89; Co -5.62 -1.07 -3.89; C 2.38 1.70 6.28; C 1.57 -2.48 6.28; C 0.23 -2.95 6.28; C -2.98 -0.16 6.28; Co 0.01 0.01 -6.96; C 3.18 -0.63 6.28; C -2.18 -2.48 6.28; C 3.45 0.77 6.28; C 0.23 3.55 6.28; C -2.45 2.62 6.28; C -3.25 -1.55 6.28; C 2.64 3.09 6.28; C -4.06 0.77 6.28; Si 0.01 -4.32 -6.19; Si -3.74 2.18 -6.19; Si 3.76 2.18 -6.19; C 2.64 -3.41 6.28; C 1.57 4.02 6.28; C -0.04 -4.34 6.27; C -3.79 2.16 6.28; C 4.25 -1.55 6.27; C -0.84 4.48 6.28; C -2.18 4.02 6.28; C -2.45 -3.88 6.28; Co -1.87 -3.24 -6.96; Co -3.74 0.01 -6.96; Co 1.88 -3.24 -6.96; Co -1.87 3.26 -6.96; Co 3.76 0.01 -6.96; Si 0.01 -2.15 -7.61; Co 1.89 3.26 -6.96; Si -1.87 1.09 -7.61; Si 1.89 1.10 -7.61; C 4.79 1.23 6.28; Si -5.62 -3.24 -4.67; Si 5.64 3.26 -4.67; C -1.38 -4.80 6.27; C -4.59 -2.02 6.27; C 3.99 3.55 6.27; C 2.38 -4.80 6.28; C -5.40 0.30 6.27; Si -3.74 -4.32 -6.19; Si -5.62 -1.07 -6.19; C 5.06 2.63 6.28; C -5.67 -1.09 6.27; C -3.79 -4.34 6.28; C -4.86 -3.41 6.28; Co 7.51 4.34 -0.85; Si -3.74 -2.15 -7.61; Si 3.76 -2.16 -7.61; Si 0.01 4.35 -7.61; Si 7.51 4.33 1.46; Si -7.51 -4.33 -1.59; Si -7.50 -4.33 2.87; Si 7.52 4.34 -3.15; C 6.40 3.09 6.28; Co -7.50 -4.33 -3.89; Co -5.62 -3.24 -6.96; Co 5.64 3.26 -6.96; Si 5.64 1.10 -7.61; Si 3.76 4.34 -7.61; C -6.20 -3.87 6.28; C 0.81 -0.14 9.62; C -0.26 0.78 9.63; C 0.55 -1.54 9.62; C -1.60 0.32 9.63; C -0.79 -2.00 9.63; C 2.15 0.32 9.62; C -1.87 -1.07 9.63; C 0.01 2.18 9.63; C -7.27 -2.95 6.28; C 1.62 -2.46 9.62; C -2.67 1.25 9.62; C 1.35 2.64 9.63; C 2.42 1.71 9.63; C 3.23 -0.61 9.62; C -1.06 3.11 9.63; C 6.67 4.48 6.27; C -2.40 2.64 9.62; C -1.06 -3.39 9.63; C -3.21 -1.54 9.63; C 2.96 -2.00 9.62; C -4.01 0.79 9.62; C 1.35 -3.86 9.63; C 0.01 -4.32 9.63; C -4.28 -0.61 9.63; C 1.62 4.04 9.62; C 3.76 2.18 9.63; C -2.40 -3.86 9.62; Si -7.50 -4.32 -6.19; C -3.48 -2.93 9.62; C 4.57 -0.14 9.63; C -0.79 4.50 9.63; C -3.47 3.57 9.62; C 4.84 1.25 9.63; C 2.42 -4.79 9.63; C 2.96 4.50 9.62; C 4.03 3.57 9.63; C -5.62 -1.07 9.63; C -4.81 -3.39 9.62; Si 7.52 4.35 -7.61; C -5.89 -2.46 9.63; C 6.18 1.71 9.62; C 5.37 4.03 9.63; C -5.08 -4.79 9.62; C 6.44 3.11 9.62; C -7.23 -2.93 9.63; C -7.50 -4.32 9.63"}, "run_times": ["r²SCAN+rVV10 stresses of the perfect crystal, for its lattice, in the DFT code (3 atoms): 8 s on 16 vCPUs (AMD EPYC).", "relaxations with the learned potential PET-MAD, which propose the guest's sites, 3 runs (96 to 192 atoms): 57 to 358 s each on 16 vCPUs (AMD EPYC, Intel Xeon).", "r²SCAN+rVV10 relaxation, 14 runs (96 to 192 atoms): 79 to 3,690 s each on 8 vCPUs (AMD EPYC, Intel Xeon).", "r²SCAN+rVV10 single point, with a search for lower electronic states, in the DFT code, 2 runs (96 atoms): 665 to 682 s each on 8 vCPUs (Intel Xeon).", "rev-vdW-DF2 stresses of the perfect crystal, for its lattice, in the DFT code (3 atoms): 11 s on 16 vCPUs (AMD EPYC).", "rev-vdW-DF2 single point, with a search for lower electronic states, in the DFT code, 2 runs (96 atoms): 304 to 388 s each on 8 vCPUs (AMD EPYC, Intel Xeon).", "RPBE+D4 stresses of the perfect crystal, for its lattice, in the DFT code (3 atoms): 8 s on 16 vCPUs (AMD EPYC).", "RPBE+D4 single point, with a search for lower electronic states, in the DFT code, 2 runs (96 atoms): 206 to 753 s each on 8 vCPUs (AMD EPYC, Intel Xeon).", "r²SCAN+rVV10 single point, with a search for lower electronic states, in the DFT code, 6 runs (192 atoms): 590 to 1,317 s each on 16 vCPUs (AMD EPYC, Intel Xeon, Intel Xeon 6975P-C).", "rev-vdW-DF2 single point, with a search for lower electronic states, in the DFT code, 2 runs (192 atoms): 23 to 31 s each on one H100.", "rev-vdW-DF2 single point, with a search for lower electronic states, in the DFT code, 2 runs (192 atoms): 21 to 27 s each on one H200.", "RPBE+D4 single point, with a search for lower electronic states, in the DFT code, 2 runs (192 atoms): 22 to 30 s each on one H100.", "RPBE+D4 single point, with a search for lower electronic states, in the DFT code, 2 runs (192 atoms): 22 to 26 s each on one H200.", "r²SCAN+rVV10 single point, with a search for lower electronic states, in the DFT code (192 atoms): 79 s on one H200.", "r²SCAN+rVV10 single point, with a search for lower electronic states, in the DFT code, 2 runs (192 atoms): 60 to 63 s each on one H100."]}